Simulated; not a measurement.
{"film": "amorphous In–Ga oxide (In:Ga = 3:1)", "defect": "one added O", "series": "Added O atoms in amorphous In–Ga oxide (In:Ga = 3:1), from site to site", "method": "Plane-wave PAW DFT in our DFT code, at the one k-point (¼, ¼, ¼) and at the film's own fixed lattice. r²SCAN found the structures, with the middle of a smooth cutoff at 330 eV in the searches and then at 540 eV. HSE06, DD-PBE0 and HISS are single points at those structures, at 510 eV. DD-PBE0 has 1/ε∞ = 0.255 of exact exchange, by the film's calculated ε∞, and HISS is a double range-separated hybrid. An even number of electrons was relaxed without spin, and then tested for a lower magnetic state in r²SCAN, but in the hybrids only at a peroxide's saddles with a narrow gap. \"HSE06, relaxed\" is no single point, but has each structure converged again in HSE06. At each charge DFT relaxed starting structures about the site. Where a first round of those gave a form of the wanted sort, with an even number of electrons, a learned potential proposed more. The lowest form of that sort was taken, which needn't be the lowest in the cell. Where hops were searched, it then settled, step by step, into any lower minimum that it reaches with its charge kept, either over less than 0.2 eV or, if that minimum is no hop away, by a way no higher than its lowest hop. The film wasn't annealed about it. At −2 the added O is an oxide ion like the rest, and is taken to be the one that is left over when all O are matched to the perfect film's sites by the least movement. At 0 two O are bonded, as a peroxide. The first starts lay within about 3.5 Å of the chosen O, and were followed wherever they relaxed to. The charge −1, which has one hole within 4.2 Å of the added O, was searched from their forms. A single hole counts as trapped if two atoms have at least 0.45 of its spin in r²SCAN, by Hirshfeld's moments. r²SCAN tends to spread a hole, and to distort the film too little about it. It may find none where a hybrid would, and the hybrids' single points may bind one too weakly. That, or a missed form, would make the correlation energy U too low. So a hole was also relaxed in HSE06 directly, with the metals pushed back from one O near the defect, and the spin set there. It began from r²SCAN's lowest minimum, or from the form with no hole, and r²SCAN's starts may include its result. In \"HSE06, relaxed\", levels and comparisons between sites take the lower of the two forms, unless that hole went over 4.2 Å away. Where it's over 0.1 eV the lower, those comparisons leave out the other methods' values that involve this charge, as a film's means always do. They leave out those values in every method where HSE06's hole didn't stay at the defect, and r²SCAN's lies over 0.2 eV above one that spread or went elsewhere. A formation energy has the Fermi level at the same method's conduction edge, counts O from ½O₂ at rest, and has Kumagai and Oba's correction for a charge's images. A level (q/q′) is the Fermi level at which those charges' lowest forms tie. Unless they say otherwise, levels are counted from the same method's conduction edge in the perfect cell, with its atoms at rest, so a positive one is in the band. The valence edge is that cell's highest filled level, and a level under it means that the holes would rather be in the band. Two charges' forms may lie at different places, and what is calculated from both then includes the energy of that move. The edges are from a 2×2×2 mesh through Γ. Electrons that spread over more than a quarter of the atoms are the band's, and give no value. Atoms' charges and spins, lengths and harmonic wavenumbers are r²SCAN's, the last with all but the defect's own atoms held. A free energy adds the ideal gases, those atoms' modes and an O₂'s spin states, less the chosen O's three modes for each O of the film that those atoms include or replace, and no other change in the film's vibrations or edges. To see whether the glass itself had relaxed, each of r²SCAN's forms was undone and relaxed, which can miss a gain. A form one hop away wasn't, and may include one. It's the end of a hop that was recorded, and others may end lower. In, Ga and Zn count as bonded to O, F or N within 2.65, 2.35 and 2.5 Å, and to Cl within 0.35 more. Two anions are bonded within 2.1 Å, or 2.3 with Cl. A metal's count of O leaves out an added O₂. Its bond to O is broken or made if it passes that length by 0.15 Å on both sides. Coordinates are in Å from the middle of the defect's anions, or from the O that has most of a lone hole, as are a form's distances to the chosen site and to other forms. The film's change leaves out any atom that is added or taken out, with its bonds.", "film's_making": "The film is modelled by 8 cubic, periodic and stoichiometric cells of 180 atoms, with no surface and no hydrogen of their own. A learned potential cooled each from a melt, at 10 K/ps from 1,900 to 700 K, at no pressure. r²SCAN relaxed the cells to zero pressure, though a cube keeps a shear stress of about 1 GPa, and aged them: it put a vacancy (neutral, and +2) or a proton at each O, or a hydride beside each metal atom, relaxed, undid that and relaxed again, and kept any form that was over 0.04 eV lower with no O–O or metal–metal bond. A wider search can still find lower ones. A sputtered or ALD film isn't made so, and its structure may differ.", "known_errors": "At 30 sites of ten such defects in three compositions, r²SCAN's search was repeated with up to twice the starts and other random shakes. Of their 55 forms, 51 kept their energy within 0.05 eV. The other four differed by 0.3 to 0.5 eV (20 to 35% of r²SCAN's mean gap), two each way, so a search can miss a lower form. In cells four times as large, relaxed again in r²SCAN at the lower cutoff and with no new search, 55 formation energies moved by 0.13 eV, and 39 levels by 0.12 (root mean squares; both about 9% of that gap). Those of charged added O, of two holes and of two trapped electrons moved by up to 0.5. At the same structures, 16 r²SCAN levels differed in VASP by 0.04 eV, and 47 formation energies by 0.08 (root mean squares; 3 and 6% of that gap). From each method's conduction edge, 27 two-electron levels of added O, and of N, F or Cl in an O's place, lay on average 0.60 eV higher in r²SCAN than in the RPA with G₀W₀'s edge, and 0.42 higher in HSE06 (20 and 14% of G₀W₀'s gap). DD-PBE0's and HISS's differed from the RPA's by 2 and 4% of it (root mean squares).", "lab_check": "No energy or level of this defect in an amorphous film was compared with a measurement, so those and their trends with composition are unchecked. We found no sound measured energy of a peroxide of In, Ga or Zn. In crystals, the enthalpies of making Li₂O₂, SrO₂ and BaO₂ from their metals' oxides and O₂ were compared with measured ones, at 298 K and with r²SCAN's harmonic modes. HSE06's were too high by 0.29 eV for each added O (a root mean square; 49% of their size), which misses our bar of 0.2 eV, DD-PBE0's by 49%, HISS's by 41% and r²SCAN's by 27%. HSE06's changes between metals were off by 17% of the measured changes, within our bar of 50%. HSE06's gap of amorphous InGaZnO₄ is 21% under measured ones, and DD-PBE0's and HISS's are 8 to 9% over.", "cell": {"atoms": "In54 Ga18 O108", "side_Å": 13.35, "film's_density_g/cm³": 6.51}, "site": "cell 3, site 142, an O that was chosen at random, apart from its cell's others", "cell's_gap_eV": {"r²SCAN": 1.28, "HSE06": 2.26, "DD-PBE0": 3.0, "HISS": 3.2, "HSE06, relaxed": 2.31}, "calculated_static_permittivity_in_the_correction": 15.0, "charges": [{"charge": "0", "starting_structures": "54", "it_is": "a peroxide ion", "bonds": ["O–O at 1.490 Å"], "its_anions": [{"atom": "O", "its_metals_(and_how_many_O_each_has)": "Ga at 1.95 Å (4 O), In at 2.22 Å (6 O)", "Bader_charge_e": -0.7}, {"atom": "O", "its_metals_(and_how_many_O_each_has)": "Ga at 1.93 Å (4 O), In at 2.33 Å (7 O)", "Bader_charge_e": -0.73}], "from_the_chosen_site_Å": 3.15, "film's_change": {"furthest_move": "O by 0.63 Å", "move_over_0.5_Å": "1 O", "bonds_broken": "1 Ga–O"}, "atoms_within_3.5_Å_xyz": "O -0.13 -0.71 0.20; O 0.13 0.71 -0.20; Ga -1.55 0.99 -1.12; Ga 1.26 -0.80 1.57; In 0.14 -1.63 -1.80; In 2.31 1.02 -0.95; O 2.58 -0.82 0.29; O -0.85 0.11 -2.64; O 0.98 0.65 2.61; O -1.85 1.44 1.66; O 1.75 -0.44 -2.46; O -3.11 0.16 -0.54; O -1.60 2.78 -1.04; O 2.05 2.73 0.35; O 0.96 -3.29 -0.50", "its_own_atoms'_wavenumbers_cm⁻¹": [887, 502, 477, 341, 306, 228], "formation_energy_eV": {"r²SCAN": 0.97, "HSE06": 1.09, "DD-PBE0": 1.08, "HISS": 0.95, "HSE06, relaxed": 1.07}, "to_add_for_a_free_energy_eV": {"against": "0.2 bar of O₂"}}, {"charge": "−1", "starting_structures": "8", "its_anions": [{"atom": "O", "its_metals_(and_how_many_O_each_has)": "Ga at 1.96 Å (5 O), Ga at 2.00 Å (6 O), In at 2.17 Å (7 O)", "Bader_charge_e": -0.95, "spin": 0.58}], "atoms_with_at_least_0.1_of_the_hole's_spin": [{"atom": "O", "its_metals_(and_how_many_O_each_has)": "Ga at 1.96 Å (5 O), Ga at 2.00 Å (6 O), In at 2.17 Å (7 O)", "Bader_charge_e": -0.95, "spin": 0.58, "is_the_defect's_own_atom": true}, {"atom": "O", "its_metals_(and_how_many_O_each_has)": "Ga at 1.98 Å (5 O), In at 2.23 Å (6 O), In at 2.37 Å (6 O), In at 2.41 Å (7 O)", "Bader_charge_e": -1.22, "spin": 0.19, "from_the_first_Å": 2.39, "is_the_defect's_own_atom": false}, {"atom": "O", "its_metals_(and_how_many_O_each_has)": "Ga at 2.01 Å (6 O), In at 2.18 Å (7 O), In at 2.21 Å (6 O), In at 2.24 Å (6 O)", "Bader_charge_e": -1.23, "spin": 0.15, "from_the_first_Å": 2.45, "is_the_defect's_own_atom": false}], "from_the_chosen_site_Å": 4.84, "film's_change": {"furthest_move": "O by 0.43 Å", "bonds_broken": "1 In–O", "bonds_made": "3 In–O"}, "atoms_within_3.5_Å_xyz": "O 0.00 0.00 0.00; Ga -0.41 0.72 -1.78; Ga -1.58 0.58 1.09; In 1.45 -1.61 -0.10; O 0.17 -1.14 -2.09; O -0.19 2.00 1.39; O -2.08 1.06 -0.97; O 2.14 -0.42 1.59; O 0.85 2.20 -1.64; O -0.74 -0.17 2.78; O -2.56 -1.08 0.84; O -0.13 -2.64 1.21; O 2.86 -0.35 -1.27; In 1.08 0.96 2.87; In -1.70 -2.88 -0.12", "formation_energy_eV": {"r²SCAN": 0.67, "HSE06": 1.02, "DD-PBE0": 0.7, "HISS": 0.65, "HSE06, relaxed": 0.98}, "of_which_the_images'_correction_in_r²SCAN_eV": 0.09, "the_hole_as_it_relaxed_in_HSE06_directly,_with_that_method's_lengths_and_spins": {"its_anions": [{"atom": "O", "its_metals_(and_how_many_O_each_has)": "Ga at 1.99 Å (5 O), Ga at 2.05 Å (6 O), In at 2.16 Å (7 O)", "spin": 0.67}], "atoms_with_at_least_0.1_of_the_hole's_spin": [{"atom": "O", "its_metals_(and_how_many_O_each_has)": "Ga at 1.99 Å (5 O), Ga at 2.05 Å (6 O), In at 2.16 Å (7 O)", "spin": 0.67, "is_the_defect's_own_atom": true}, {"atom": "O", "its_metals_(and_how_many_O_each_has)": "Ga at 1.95 Å (5 O), In at 2.21 Å (6 O), In at 2.37 Å (6 O), In at 2.45 Å (7 O)", "spin": 0.19, "from_the_first_Å": 2.35, "is_the_defect's_own_atom": false}], "from_the_chosen_site_Å": 4.86, "from_the_other_charges'_forms_Å": {"0": 4.7, "−2": 0.2}, "film's_change": {"furthest_move": "O by 0.43 Å", "bonds_broken": "1 In–O", "bonds_made": "3 In–O"}, "formation_energy_eV": {"HSE06, relaxed": 0.98}}}, {"charge": "−2", "starting_structures": "39", "it_is": "an oxide ion", "its_anions": [{"atom": "O", "its_metals_(and_how_many_O_each_has)": "Ga at 1.88 Å (5 O), Ga at 1.88 Å (5 O), In at 2.07 Å (6 O)", "Bader_charge_e": -1.31}], "from_the_chosen_site_Å": 4.71, "film's_change": {"furthest_move": "O by 0.57 Å", "move_over_0.5_Å": "1 O", "bonds_made": "3 In–O"}, "atoms_within_3.5_Å_xyz": "O 0.00 0.00 0.00; Ga -0.28 0.70 -1.72; Ga -1.33 0.64 1.17; In 1.51 -1.41 -0.09; O 0.54 -1.15 -2.18; O -1.97 1.21 -1.04; O -0.01 2.15 1.55; O -2.40 -1.01 0.90; O 2.31 -0.32 1.60; O 0.02 -2.57 1.27; O -0.54 -0.12 2.86; O 0.98 2.24 -1.59; In -1.49 -2.77 -0.11; O 3.06 -0.30 -1.23; In 1.28 1.04 2.91", "its_own_atoms'_wavenumbers_cm⁻¹": [666, 584, 265], "highest_filled_Kohn–Sham_level,_where_it's_over_the_valence_edge_and_lies_at_the_defect,_from_the_conduction_edge_eV": {"r²SCAN": -0.69, "HSE06": -1.65, "DD-PBE0": -2.39, "HISS": -2.57, "HSE06, relaxed": -1.71}, "formation_energy_eV": {"r²SCAN": 0.13, "HSE06": 0.16, "DD-PBE0": -0.5, "HISS": -0.7, "HSE06, relaxed": 0.07}, "of_which_the_images'_correction_in_r²SCAN_eV": 0.32, "to_add_for_a_free_energy_eV": {"against": "0.2 bar of O₂", "100 °C": 0.4, "250 °C": 0.55}}], "between_the_charges'_forms_in_r²SCAN_Å": {"0 and −1": 4.7, "0 and −2": 4.7, "−1 and −2": 0.2}, "levels_from_the_conduction_edge_eV": {"(0/−2)": {"r²SCAN": -0.42, "HSE06": -0.47, "DD-PBE0": -0.79, "HISS": -0.82, "HSE06, relaxed": -0.5}, "(0/−1)": {"r²SCAN": -0.31, "HSE06": -0.07, "DD-PBE0": -0.38, "HISS": -0.3, "HSE06, relaxed": -0.08}, "(−1/−2)": {"r²SCAN": -0.54, "HSE06": -0.87, "DD-PBE0": -1.2, "HISS": -1.35, "HSE06, relaxed": -0.92}}, "those_levels_over_the_valence_edge_eV": {"(0/−2)": {"r²SCAN": 0.86, "HSE06": 1.8, "DD-PBE0": 2.21, "HISS": 2.38, "HSE06, relaxed": 1.81}, "(0/−1)": {"r²SCAN": 0.97, "HSE06": 2.2, "DD-PBE0": 2.62, "HISS": 2.9, "HSE06, relaxed": 2.22}, "(−1/−2)": {"r²SCAN": 0.74, "HSE06": 1.4, "DD-PBE0": 1.81, "HISS": 1.85, "HSE06, relaxed": 1.39}}, "correlation_energy_U,_the_second_electron's_level_less_the_first's_eV": {"r²SCAN": -0.23, "HSE06": -0.8, "DD-PBE0": -0.82, "HISS": -1.05, "HSE06, relaxed": -0.83}, "stablest_of_these_charges_at_the_conduction_edge,_before_any_hop": {"r²SCAN": "−2", "HSE06": "−2", "DD-PBE0": "−2", "HISS": "−2", "HSE06, relaxed": "−2"}, "those_methods_agree_on_it": true, "note_on_the_runs": "A run of rough relaxations has up to four, with the time of all and the steps of the longest.", "run_times": ["rough r²SCAN relaxations of a search, in our DFT code, 36 runs (180 to 181 atoms): 179 to 1,508 s each on 4 vCPUs (AMD EPYC, Intel Xeon).", "relaxations with a learned potential, and not DFT, 2 runs (181 atoms): 7 to 8 s each on one shared H100.", "r²SCAN relaxation and single point, in our DFT code, 4 runs (180 to 181 atoms): 325 to 699 s each on 8 vCPUs (AMD EPYC, AMD EPYC 9755).", "single points in HSE06, DD-PBE0, HISS, with the search for lower states, in our DFT code, 3 runs (181 atoms): 54 to 127 s each on one H100.", "HSE06 relaxation and single point, in our DFT code, 4 runs (181 atoms): 26 to 56 s each on one H100.", "r²SCAN force constants by finite differences, in our DFT code, 3 runs (180 to 181 atoms): 200 to 707 s each on 8 vCPUs (AMD EPYC, AMD EPYC 9755).", "the molecule O₂ in each method, in our DFT code (2 atoms): 43 s on one H200.", "rough r²SCAN relaxations of a search, in our DFT code (180 atoms): 38 s on 8 vCPUs (AMD EPYC).", "single points in HSE06, DD-PBE0, HISS, with the search for lower states, in our DFT code (180 atoms): 824 s on 16 vCPUs (AMD EPYC).", "HSE06 relaxation and single point, in our DFT code (180 atoms): 433 s on 16 vCPUs (AMD EPYC).", "single points in r²SCAN, HSE06, DD-PBE0, HISS, with the search for lower states, in our DFT code (180 atoms): 4,662 s on 32 vCPUs (Intel Xeon).", "single points in HSE06, with the search for lower states, in our DFT code (180 atoms): 46 s on one H100."]}